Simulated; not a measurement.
{"material": "amorphous SiO₂/largely crystalline HfO₂ with an oxide layer of 75% Lu and 25% Ca", "family": "dipole layers between amorphous silica and largely crystalline hafnia", "design": {"dopant": "Ca", "codopant": "Lu", "share": 75}, "added_cations_1e14_per_cm2": {"Ca": 1.81, "Lu": 5.44}, "method": "Learned potentials made this structure. NEP89 quenched the two films, and PET-MAD relaxed them, and then, with every mass set to 25 u, melted the middle of the stack at 5000 K, held it at 3200 K for 4.5 ps, cooled it to 1400 K in 9 ps and then to 100 K, and relaxed it. r²SCAN at 500 eV (PAW, Γ point, dipole correction) then relaxed it for up to 12 steps, towards 0.12 eV/Å. Atoms tagged 0 stayed where the potentials put them, and those tagged 2 moved as one body. The undoped stacks' and crystalline oxides' values were calculated beforehand in the DFT code, with the same PAW files. A threshold shift is the vacuum step of a blank, which is the same stack with a layer of HfO₂, less this stack's.", "check_against_measurements": "This method missed its check: for six elements, differences between mean shifts were 0.32 V off, where 0.25 was allowed and predicting no change gives 0.44. That supports a large change's direction, and not its size. The other quantities are unchecked. No measured shift was compared for Ca. No measured shift was compared for Lu.", "limits": "There is no silicon channel, gate metal or fixed charge, and the layer was put at the interface by hand. The potentials have no explicit long-range electrostatics. PET-MAD's energies favour large dipoles more than r²SCAN's do, so it probably exaggerates differences between layers. The slab's free faces can set its gap. The melt's height is fixed by an assumed volume for each oxide, which the added thickness mostly repeats.", "note": "This is one small glass. Its step scatters from glass to glass by 0.6 to 1.2 V, depending on the layer, so only the mean of many is a prediction. A state's shares are as the DFT code divides it among the atoms, and another division would give other shares.", "zero_of_the_shifts": "The blank only adds HfO₂ to HfO₂, which should shift nothing, yet its vacuum step lies 0.26 ± 0.05 V from that of the stack with no layer, for an unknown cause. So the zero of these shifts is unsure by about that much, and those from the blank were mostly more negative than the measured ones.", "threshold_shift_of_all_cells_V": {"mean": -0.442, "standard_error": 0.078, "cells": 128, "mean_from_the_stack_with_no_layer": -0.178}, "r2SCAN": {"vacuum_step_hafnia_less_silica_eV": -0.852, "slab_gap_eV": 4.165, "highest_filled_state_shares": {"O": 0.94, "Si": 0.02, "Hf": 0.01, "Lu": 0.03, "Ca": 0.0}, "lowest_empty_state_shares": {"O": 0.41, "Si": 0.0, "Hf": 0.58, "Lu": 0.01, "Ca": 0.0}, "threshold_shift_V": -0.53, "largest_force_left_eV_per_angstrom": 0.082, "dopants": {"Ca": {"effective_coordination_number": 5.45, "oxygen_bond_angstrom": 2.412, "share_of_its_oxygens_on_Si": 0.82, "share_of_its_oxygens_on_Hf": 0.55}, "Lu": {"effective_coordination_number": 4.71, "oxygen_bond_angstrom": 2.215, "share_of_its_oxygens_on_Si": 0.61, "share_of_its_oxygens_on_Hf": 0.43}}, "Si_O_Si_bridges": 38, "oxygens_on_one_Si": 20, "O_O_bonds": 0}, "structure_from_the_learned_potentials": {"cell_angstrom": [10.5, 10.5, 29.0], "elements": "O O O O O O O O Si O Si O O O Si O Si O O Si O Si O O Si Si Si O O O Si O O O Si O Si O O O Si O O O O O O O O Si Si Si Si O Si O O O O Si O O Si O Si O Si O O O Si Si Hf O O Hf Hf O O O O Hf O O O O O Hf O Hf O O O O Hf O O Hf O Hf O Hf O O O O O O Hf O O O O Hf Hf Hf O Hf O O Hf O O O Hf O Hf O O O Hf Hf O O Hf O Hf O O O Hf O Hf O O O O O Lu Lu Ca O Ca O Lu Lu O O Lu Lu O O O", "tags": "0010101011011011001010000001111001010101011010001010001011110011101010112121222212122121111211212112121222112222121121221121221221221121111212111111111111111111111", "positions_angstrom": [[5.346, 7.885, 5.52], [6.791, 5.822, 5.921], [5.156, 7.519, 15.288], [0.037, 2.566, 6.736], [4.682, 8.226, 12.453], [3.437, 4.273, 8.155], [6.387, 5.897, 12.273], [1.665, 0.792, 5.768], [3.768, 8.867, 11.317], [8.835, 1.776, 10.147], [1.586, 2.216, 6.53], [7.239, 5.177, 9.859], [8.95, 10.396, 12.265], [2.336, 8.826, 7.267], [7.853, 0.562, 9.554], [1.968, 3.588, 10.112], [7.77, 0.373, 6.369], [4.191, 5.452, 5.897], [4.673, 5.334, 10.57], [1.474, 7.513, 7.743], [6.356, 0.61, 10.229], [8.383, 5.905, 6.19], [7.542, 0.557, 7.964], [5.347, 9.317, 7.717], [9.937, 8.491, 5.98], [5.214, 8.133, 8.831], [2.143, 9.734, 5.906], [0.23, 3.249, 11.917], [2.258, 8.195, 11.717], [3.924, 8.468, 9.747], [8.861, 9.056, 11.4], [5.153, 6.782, 7.916], [8.458, 3.424, 8.056], [1.382, 1.782, 14.744], [2.932, 2.97, 8.97], [3.931, 10.493, 11.274], [5.375, 6.476, 6.319], [9.796, 8.567, 16.065], [8.534, 5.994, 7.816], [10.207, 8.078, 11.114], [9.028, 3.075, 6.558], [8.158, 3.282, 12.194], [9.574, 4.419, 10.102], [8.937, 9.77, 6.07], [1.142, 5.837, 11.552], [9.098, 7.178, 5.444], [3.725, 9.862, 5.464], [1.899, 6.135, 6.963], [8.492, 9.613, 9.886], [8.52, 4.809, 8.926], [6.012, 3.159, 15.653], [2.922, 4.879, 6.724], [5.168, 9.394, 6.088], [10.449, 7.977, 7.435], [9.481, 7.262, 15.117], [0.84, 8.941, 5.201], [6.252, 7.593, 9.972], [9.031, 1.546, 14.494], [7.868, 7.994, 12.087], [10.358, 2.013, 15.265], [6.382, 10.398, 5.655], [2.355, 1.893, 7.917], [1.111, 7.356, 10.856], [4.14, 2.18, 9.758], [9.292, 3.069, 11.088], [8.192, 1.866, 5.861], [4.936, 1.202, 10.801], [2.261, 3.598, 5.932], [1.527, 7.215, 9.322], [8.988, 4.465, 5.706], [1.54, 4.172, 11.561], [6.088, 6.075, 10.627], [3.943, 2.494, 23.374], [3.547, 1.209, 16.15], [2.654, 4.247, 23.744], [8.085, 6.236, 19.682], [1.278, 4.246, 22.274], [0.156, 9.496, 21.977], [7.935, 5.989, 21.783], [7.93, 9.491, 21.782], [6.582, 0.675, 20.221], [3.94, 9.494, 23.374], [1.851, 7.75, 20.109], [5.409, 5.995, 21.976], [5.094, 7.744, 23.795], [1.679, 2.437, 18.06], [2.682, 9.494, 21.791], [0.111, 1.255, 18.477], [7.368, 4.011, 15.884], [8.951, 4.465, 17.045], [0.982, 9.703, 18.121], [7.9, 7.743, 23.735], [9.79, 6.188, 16.323], [7.243, 5.608, 17.985], [1.277, 7.747, 22.275], [4.292, 6.193, 18.254], [2.649, 0.744, 23.745], [2.552, 9.618, 19.435], [5.083, 3.493, 14.341], [3.946, 5.994, 23.372], [1.381, 0.814, 20.134], [6.529, 4.246, 22.269], [6.221, 2.518, 18.393], [10.34, 7.747, 23.799], [5.096, 4.245, 23.796], [2.652, 7.747, 23.747], [6.82, 9.841, 14.071], [10.335, 0.87, 16.519], [9.188, 9.494, 23.366], [2.686, 5.998, 21.79], [0.158, 2.496, 21.978], [5.404, 9.496, 21.979], [9.762, 5.685, 18.721], [9.19, 2.495, 23.367], [7.635, 9.516, 19.551], [6.334, 8.009, 13.681], [5.092, 0.745, 23.798], [2.786, 2.514, 19.694], [7.898, 0.747, 23.731], [10.339, 0.745, 23.795], [3.642, 7.232, 16.514], [7.989, 7.057, 14.571], [7.901, 4.247, 23.744], [3.544, 9.105, 17.702], [6.522, 0.746, 22.266], [7.932, 2.503, 21.783], [0.01, 7.488, 17.829], [0.161, 5.997, 21.982], [10.343, 4.244, 23.797], [2.7, 4.145, 12.708], [1.275, 0.746, 22.273], [9.19, 5.993, 23.369], [6.363, 1.586, 15.764], [3.818, 0.803, 19.279], [6.524, 7.746, 22.265], [9.112, 8.089, 19.169], [7.693, 2.302, 19.678], [6.738, 7.733, 20.137], [6.966, 4.312, 20.132], [2.684, 2.492, 21.792], [5.557, 4.514, 18.414], [5.406, 2.496, 21.978], [2.634, 5.871, 19.557], [4.029, 4.115, 19.669], [10.49, 6.891, 13.905], [2.353, 8.363, 15.259], [9.003, 0.596, 19.501], [10.25, 3.521, 15.846], [4.892, 4.112, 12.307], [5.152, 0.707, 17.497], [8.112, 10.352, 15.913], [9.195, 2.895, 18.392], [8.664, 5.84, 12.552], [1.536, 4.284, 20.144], [2.09, 6.836, 13.823], [7.526, 1.204, 13.08], [1.793, 6.606, 17.817], [4.806, 3.705, 16.713], [3.035, 3.25, 15.312], [1.978, 10.348, 16.083], [2.889, 5.621, 15.33], [5.446, 2.059, 12.065], [6.874, 9.88, 17.774]]}, "structure_after_r2SCAN": {"cell_angstrom": [10.5, 10.5, 29.0], "elements": "O O O O O O O O Si O Si O O O Si O Si O O Si O Si O O Si Si Si O O O Si O O O Si O Si O O O Si O O O O O O O O Si Si Si Si O Si O O O O Si O O Si O Si O Si O O O Si Si Hf O O Hf Hf O O O O Hf O O O O O Hf O Hf O O O O Hf O O Hf O Hf O Hf O O O O O O Hf O O O O Hf Hf Hf O Hf O O Hf O O O Hf O Hf O O O Hf Hf O O Hf O Hf O O O Hf O Hf O O O O O Lu Lu Ca O Ca O Lu Lu O O Lu Lu O O O", "tags": "0010101011011011001010000001111001010101011010001010001011110011101010112121222212122121111211212112121222112222121121221121221221221121111212111111111111111111111", "positions_angstrom": [[5.346, 7.885, 5.52], [6.791, 5.822, 5.921], [5.284, 7.655, 15.242], [0.037, 2.566, 6.736], [4.657, 8.232, 12.454], [3.437, 4.273, 8.155], [6.426, 5.966, 12.253], [1.665, 0.792, 5.768], [3.778, 8.891, 11.298], [8.875, 1.79, 10.134], [1.586, 2.216, 6.53], [7.256, 5.195, 9.864], [9.042, 10.4, 12.203], [2.336, 8.826, 7.267], [7.895, 0.573, 9.543], [1.973, 3.566, 10.117], [7.77, 0.373, 6.369], [4.191, 5.452, 5.897], [4.695, 5.427, 10.536], [1.474, 7.513, 7.743], [6.412, 0.626, 10.261], [8.383, 5.905, 6.19], [7.542, 0.557, 7.964], [5.347, 9.317, 7.717], [9.937, 8.491, 5.98], [5.214, 8.133, 8.831], [2.143, 9.734, 5.906], [0.239, 3.28, 11.912], [2.257, 8.254, 11.667], [3.931, 8.479, 9.738], [8.925, 9.066, 11.338], [5.153, 6.782, 7.916], [8.458, 3.424, 8.056], [1.41, 1.947, 14.622], [2.932, 2.97, 8.97], [3.962, 10.514, 11.258], [5.375, 6.476, 6.319], [9.896, 8.764, 15.918], [8.534, 5.994, 7.816], [10.231, 8.054, 11.033], [9.028, 3.075, 6.558], [8.155, 3.353, 12.11], [9.618, 4.439, 10.06], [8.937, 9.77, 6.07], [1.198, 5.836, 11.523], [9.098, 7.178, 5.444], [3.725, 9.862, 5.464], [1.899, 6.135, 6.963], [8.546, 9.625, 9.83], [8.52, 4.809, 8.926], [6.078, 3.332, 15.554], [2.922, 4.879, 6.724], [5.168, 9.394, 6.088], [10.449, 7.977, 7.435], [9.603, 7.441, 14.993], [0.84, 8.941, 5.201], [6.288, 7.642, 9.948], [9.082, 1.666, 14.31], [7.906, 8.025, 12.011], [10.371, 2.197, 15.094], [6.382, 10.398, 5.655], [2.355, 1.893, 7.917], [1.142, 7.347, 10.832], [4.17, 2.192, 9.736], [9.323, 3.106, 11.054], [8.192, 1.866, 5.861], [4.965, 1.219, 10.784], [2.261, 3.598, 5.932], [1.569, 7.193, 9.306], [8.988, 4.465, 5.706], [1.566, 4.178, 11.562], [6.125, 6.133, 10.617], [4.067, 2.784, 23.212], [3.625, 1.367, 15.99], [2.778, 4.537, 23.582], [8.186, 6.522, 19.52], [1.402, 4.536, 22.113], [0.28, 9.786, 21.816], [8.059, 6.279, 21.622], [8.054, 9.781, 21.621], [6.71, 0.952, 20.063], [4.064, 9.784, 23.213], [1.931, 8.032, 19.948], [5.533, 6.285, 21.815], [5.218, 8.034, 23.634], [1.807, 2.726, 17.841], [2.806, 9.784, 21.63], [0.223, 1.542, 18.304], [7.406, 4.224, 15.791], [9.03, 4.71, 16.899], [1.126, 10.004, 17.941], [8.024, 8.033, 23.574], [9.972, 6.377, 16.19], [7.364, 5.864, 17.824], [1.401, 8.037, 22.114], [4.439, 6.431, 18.147], [2.773, 1.034, 23.584], [2.663, 9.889, 19.274], [5.135, 3.67, 14.264], [4.07, 6.284, 23.21], [1.483, 1.122, 19.966], [6.653, 4.535, 22.108], [6.384, 2.758, 18.234], [10.464, 8.036, 23.638], [5.22, 4.534, 23.635], [2.776, 8.037, 23.586], [6.871, 9.915, 13.951], [10.344, 1.104, 16.384], [9.312, 9.784, 23.205], [2.81, 6.288, 21.629], [0.282, 2.786, 21.816], [5.528, 9.786, 21.818], [9.871, 5.957, 18.593], [9.314, 2.785, 23.206], [7.752, 9.789, 19.396], [6.405, 8.07, 13.611], [5.216, 1.035, 23.637], [2.888, 2.789, 19.518], [8.023, 1.037, 23.57], [10.463, 1.035, 23.634], [3.758, 7.448, 16.449], [8.1, 7.166, 14.5], [8.025, 4.537, 23.583], [3.702, 9.32, 17.618], [6.646, 1.036, 22.105], [8.056, 2.793, 21.622], [0.136, 7.71, 17.697], [0.285, 6.287, 21.821], [10.467, 4.533, 23.636], [2.738, 4.117, 12.685], [1.399, 1.036, 22.112], [9.314, 6.283, 23.208], [6.449, 1.762, 15.625], [3.921, 1.086, 19.127], [6.648, 8.036, 22.104], [9.211, 8.368, 18.977], [7.83, 2.569, 19.527], [6.846, 8.017, 19.984], [7.075, 4.59, 19.97], [2.808, 2.782, 21.63], [5.686, 4.736, 18.261], [5.53, 2.786, 21.817], [2.779, 6.132, 19.432], [4.161, 4.356, 19.524], [10.604, 7.089, 13.775], [2.45, 8.556, 15.181], [9.124, 0.87, 19.323], [10.232, 3.724, 15.614], [4.912, 4.146, 12.238], [5.239, 0.917, 17.359], [8.201, 10.497, 15.784], [9.332, 3.186, 18.251], [8.709, 5.887, 12.523], [1.66, 4.562, 19.98], [2.221, 7.029, 13.766], [7.558, 1.245, 12.944], [1.934, 6.848, 17.697], [4.862, 3.833, 16.632], [3.064, 3.408, 15.261], [2.024, 10.566, 15.892], [3.005, 5.815, 15.263], [5.457, 2.087, 12.043], [6.966, 10.104, 17.631]]}, "run_times": ["melt and quench of 2 cells with the learned potential PET-MAD, 64 runs (163 atoms): 2,431 to 6,362 s each on 4 vCPUs (AMD EPYC, Intel Xeon).", "r²SCAN relaxation, 128 runs (163 atoms): 152 to 1,458 s each on 16 vCPUs (AMD EPYC, Intel Xeon).", "HSE06 single point, 4 runs (163 atoms): 861 to 1,273 s each on 16 vCPUs (AMD EPYC, Intel Xeon)."]}